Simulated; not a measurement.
{"material": "amorphous Si₉₄Al₆ oxynitride with 81% N", "family": "silicate glasses and oxynitrides", "design": {"base": "Si", "second": "Al", "second_percent": 6, "third": null, "third_percent": 0, "fourth": null, "fourth_percent": 0, "nitrogen": 81}, "nominal_atomic_percent": {"Al": 2.5, "N": 47.28, "O": 11.09, "Si": 39.13}, "method": "One cell of this glass, which learned potentials quenched from the melt and DFT then relaxed. One cell's values scatter about the glass's. Springs kept the hot anions from pairing. So fast a quench leaves more disorder than a real glass has, and the composition may really crystallise or unmix. VASP then calculated the cells in r²SCAN+rVV10 at one k-point, without spin. A cell counts as relaxed if no force is over 0.15 eV/Å. A learned potential proposes how the ions follow a strain or a field, and directions in which it slides are pinned. That can leave one cell's modulus a fifth too high. The moduli are Voigt's averages, an upper bound. Neighbours are counted within 1.32 times the cation's usual distance to its three nearest anions, and their means are over the cations. The mean bond length averages each kind of bond's median. The formation energy is from the elements' crystals and molecules, whose runs had their own cutoff and k-meshes, with no correction. The electrons' responses are plain r²SCAN's. The spectrum is of independent electrons on a finer mesh, with the empty bands raised by HSE06's shift. Tauc's line is fitted where α is 30,000 to 200,000 per cm, and no gap is given where it ends well below the cells' lowest transitions. The index is at 633 nm, from ε∞ in a finite field, with that spectrum's dispersion.", "check_against_measurements": {"summary": "Against measurements on dense films and bulk glasses of oxides and oxynitrides, this method's mean error, and its root-mean-square error in a change, were: density 1% low and 5% (45 cases); Young's modulus 18% low and 21% (29 cases); index 1% high and 3% (34 cases); dielectric constant κ 3% low and 37% (76 cases); Tauc gap 13% low and 23% (31 cases, and 1 with no value). Over amorphous materials of all sorts, they were 1% high and 2% for 50 bond lengths, and 1% high and 13% for 53 coordination numbers. No formation energy or thermal conductivity was compared.", "properties": {"density": {"bar": "met", "least_change_taken_as_resolved": "12%"}, "Young's modulus": {"bar": "missed, with an error in a change of 21% (23% among films), against a bar of 11% and 64% for predicting no change", "least_change_taken_as_resolved": "26%"}, "refractive index": {"bar": "missed, with an error in a change of 4.1% among films, against a bar of 3.5% and 19% for predicting no change", "least_change_taken_as_resolved": "7%"}, "dielectric constant κ": {"bar": "missed, with an error in a change of 37% (45% among films), against a bar of 15% and 90% for predicting no change", "least_change_taken_as_resolved": "45%"}, "Tauc gap": {"bar": "missed, with an error in a change of 23%, against a bar of 9% and 39% for predicting no change", "least_change_taken_as_resolved": "26%"}, "mean bond length": {"bar": "missed, with an error in a change of 2.7% among films, against a bar of 2% and 22% for predicting no change", "least_change_taken_as_resolved": "4%"}, "mean coordination number": {"bar": "missed, with an error in a change of 13% (15% among films), against a bar of 10% and 69% for predicting no change", "least_change_taken_as_resolved": "17%"}}}, "atoms_in_the_cell": {"Al": 2, "N": 48, "O": 11, "Si": 40}, "density_g_per_cm3": 2.868, "youngs_modulus_gpa": 204.357, "mean_coordination": 4.048, "mean_bond_length_angstrom": 1.733, "formation_energy_ev_per_atom": -1.351, "bulk_modulus_gpa": 134.192, "shear_modulus_gpa": 81.993, "failures": [], "structure_from_the_learned_potential": {"cubic_cell_side_angstrom": 10.566, "positions_angstrom": {"Al": [[8.794, 7.657, 2.894], [7.134, 4.12, 5.296]], "N": [[0.327, 2.819, 10.104], [6.513, 7.962, 0.289], [6.316, 6.842, 5.952], [4.713, 9.357, 2.376], [10.199, 0.579, 0.516], [10.168, 6.336, 2.295], [6.786, 10.421, 1.047], [6.898, 6.542, 8.679], [10.418, 0.193, 8.062], [1.775, 6.784, 4.377], [1.507, 0.744, 5.353], [6.433, 4.799, 0.231], [8.466, 0.887, 2.804], [5.418, 3.641, 4.69], [5.537, 9.395, 5.143], [6.035, 2.137, 2.434], [2.557, 10.126, 7.424], [8.578, 5.51, 6.712], [6.982, 8.006, 3.083], [0.741, 9.006, 5.804], [8.962, 6.669, 10.427], [7.874, 3.067, 6.672], [8.966, 8.952, 1.444], [9.607, 1.768, 5.028], [4.269, 6.468, 9.866], [10.457, 4.175, 7.793], [2.781, 9.256, 3.801], [8.727, 8.268, 7.099], [7.778, 0.198, 6.97], [4.513, 7.013, 4.326], [3.8, 5.066, 6.234], [2.139, 9.94, 1.177], [3.258, 2.356, 6.94], [0.534, 6.736, 6.749], [4.103, 1.076, 4.326], [0.238, 10.11, 3.102], [8.25, 4.11, 9.298], [6.629, 1.278, 5.139], [2.312, 1.097, 9.421], [9.541, 7.327, 4.523], [4.885, 0.178, 7.532], [2.942, 7.152, 1.78], [0.018, 2.518, 2.74], [10.552, 4.707, 4.825], [8.126, 3.673, 3.772], [8.453, 2.867, 1.083], [1.179, 5.648, 10.425], [3.386, 7.745, 6.78]], "O": [[2.604, 3.204, 4.625], [4.248, 0.885, 0.612], [8.441, 9.398, 9.439], [3.585, 4.534, 0.546], [3.684, 9.318, 9.586], [0.535, 8.185, 0.502], [4.808, 4.0, 8.656], [5.399, 8.379, 8.162], [3.428, 4.963, 3.256], [2.334, 4.305, 8.541], [6.294, 2.108, 10.274]], "Si": [[8.227, 8.23, 10.558], [7.317, 3.336, 10.471], [3.177, 6.541, 3.389], [9.965, 7.876, 6.027], [3.088, 10.559, 10.477], [1.353, 9.907, 4.359], [8.428, 0.001, 1.384], [3.085, 8.863, 2.106], [5.757, 1.218, 0.983], [3.57, 3.956, 7.565], [6.021, 7.841, 4.499], [9.992, 1.019, 3.513], [4.851, 4.834, 10.093], [6.109, 0.069, 6.299], [2.898, 6.048, 0.363], [8.715, 4.042, 7.716], [1.88, 7.472, 5.982], [7.591, 6.881, 7.143], [5.525, 2.047, 4.101], [9.792, 3.342, 4.132], [4.352, 9.962, 4.015], [10.542, 6.622, 0.66], [10.351, 5.252, 6.465], [2.854, 1.788, 5.314], [6.223, 8.875, 1.746], [0.396, 9.64, 1.315], [3.852, 4.257, 4.657], [3.955, 9.151, 7.855], [7.695, 5.633, 9.867], [0.55, 1.142, 9.504], [0.887, 4.279, 9.253], [7.718, 2.491, 2.608], [4.519, 6.633, 6.042], [8.813, 9.826, 7.914], [1.062, 10.41, 6.826], [8.124, 1.572, 5.944], [5.611, 7.451, 9.459], [10.125, 2.405, 1.048], [0.17, 6.218, 3.894], [3.386, 0.972, 7.901]]}}, "structure_relaxed_by_dft": {"cubic_cell_side_angstrom": 10.546, "positions_angstrom": {"Al": [[8.782, 7.645, 2.885], [7.138, 4.134, 5.302]], "N": [[0.325, 2.818, 10.086], [6.507, 7.949, 0.29], [6.303, 6.835, 5.942], [4.701, 9.338, 2.372], [10.17, 0.581, 0.512], [10.15, 6.334, 2.282], [6.766, 10.401, 1.041], [6.883, 6.524, 8.663], [10.39, 0.204, 8.045], [1.777, 6.769, 4.365], [1.505, 0.747, 5.342], [6.417, 4.786, 0.243], [8.442, 0.884, 2.796], [5.425, 3.646, 4.692], [5.526, 9.382, 5.121], [6.021, 2.139, 2.425], [2.547, 10.109, 7.416], [8.549, 5.48, 6.688], [6.974, 7.994, 3.073], [0.738, 8.989, 5.794], [8.948, 6.654, 10.395], [7.857, 3.042, 6.662], [8.961, 8.937, 1.44], [9.591, 1.754, 5.016], [4.262, 6.454, 9.846], [10.442, 4.145, 7.776], [2.772, 9.244, 3.792], [8.712, 8.244, 7.092], [7.759, 0.183, 6.95], [4.51, 6.992, 4.322], [3.792, 5.06, 6.23], [2.116, 9.926, 1.178], [3.242, 2.354, 6.929], [0.529, 6.716, 6.738], [4.09, 1.086, 4.315], [0.229, 10.077, 3.096], [8.224, 4.094, 9.275], [6.614, 1.266, 5.124], [2.296, 1.102, 9.409], [9.524, 7.315, 4.511], [4.869, 0.176, 7.509], [2.935, 7.14, 1.774], [0.022, 2.505, 2.737], [10.543, 4.698, 4.815], [8.125, 3.673, 3.772], [8.444, 2.866, 1.081], [1.18, 5.64, 10.394], [3.375, 7.736, 6.772]], "O": [[2.599, 3.219, 4.622], [4.233, 0.883, 0.62], [8.431, 9.385, 9.422], [3.566, 4.518, 0.548], [3.669, 9.299, 9.577], [0.536, 8.168, 0.476], [4.805, 3.984, 8.647], [5.389, 8.366, 8.144], [3.443, 4.952, 3.237], [2.333, 4.308, 8.523], [6.29, 2.094, 10.241]], "Si": [[8.221, 8.213, 10.535], [7.302, 3.326, 10.456], [3.176, 6.525, 3.378], [9.944, 7.853, 6.019], [3.066, 0.001, 10.465], [1.347, 9.892, 4.351], [8.405, 0.004, 1.377], [3.073, 8.853, 2.097], [5.742, 1.218, 0.98], [3.566, 3.947, 7.551], [6.013, 7.827, 4.486], [9.97, 1.008, 3.502], [4.84, 4.818, 10.085], [6.091, 0.064, 6.286], [2.889, 6.041, 0.358], [8.699, 4.013, 7.701], [1.874, 7.453, 5.973], [7.574, 6.86, 7.13], [5.515, 2.053, 4.095], [9.788, 3.331, 4.13], [4.338, 9.954, 4.005], [10.524, 6.61, 0.645], [10.342, 5.228, 6.455], [2.843, 1.797, 5.3], [6.208, 8.859, 1.744], [0.375, 9.613, 1.312], [3.86, 4.258, 4.65], [3.938, 9.135, 7.843], [7.676, 5.618, 9.852], [0.542, 1.143, 9.484], [0.889, 4.267, 9.233], [7.704, 2.496, 2.605], [4.51, 6.626, 6.038], [8.798, 9.806, 7.898], [1.062, 10.397, 6.813], [8.107, 1.556, 5.927], [5.603, 7.442, 9.444], [10.112, 2.409, 1.05], [0.173, 6.206, 3.881], [3.377, 0.975, 7.898]]}}, "run_times": ["melt and quench on the learned potential PET-MAD-S 1.6 (with VASP's single points, to correct its pressure), 6 runs (96 to 103 atoms): 6,168 to 6,521 s each on 4 vCPUs (AMD EPYC).", "r²SCAN+rVV10 relaxation in VASP, 6 runs (96 to 103 atoms): 171 to 472 s each on 16 vCPUs (AMD EPYC, Intel Xeon).", "r²SCAN response to a field in VASP, 4 runs (96 to 103 atoms): 891 to 1,230 s each on 16 vCPUs (AMD EPYC).", "r²SCAN+rVV10 force constants in VASP, 4 runs (96 to 103 atoms): 361 to 569 s each on 16 vCPUs (AMD EPYC, Intel Xeon).", "r²SCAN+rVV10 elastic constants in VASP, 6 runs (96 to 103 atoms): 626 to 773 s each on 16 vCPUs (AMD EPYC, Intel Xeon).", "HSE06 levels in VASP, 4 runs (96 to 103 atoms): 86 to 145 s each on 16 vCPUs (AMD EPYC, Intel Xeon).", "r²SCAN optical spectrum in VASP, 4 runs (96 to 103 atoms): 323 to 638 s each on 16 vCPUs (AMD EPYC, Intel Xeon)."]}